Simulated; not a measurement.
{"formula": "Sc6SnAs3P2", "space_group": "C2/m", "property": "orbital make-up of the electronic states", "method": {"name": "r²SCAN, with Löwdin's projections of the states", "program": "our DFT code", "known_error": "In our tests on 61 crystals, our DFT code and VASP agreed within 0.05 eV on a centre and 1 point on a share nine times in ten, but another choice of orbitals often changes a share by 10 to 60% of itself, and typically moves a centre by 0.1 eV, or by 0.3 for an early metal's d and 0.7 for a metal's p."}, "notes": ["Our DFT code projects the states on free atoms' orbitals, made orthogonal by Löwdin's method, and our own script averages over energy, so counts and shares are approximate.", "A shell's centre is the mean energy of the middle 80% of its filled states, over all its element's atoms, and its marks are the means around their 10% and 90% points. Its count includes its share of the bonds, so a formally empty shell has one too.", "Energies are from the Fermi level, and states are counted down to −17 eV. A shell may have gaps between its marks, so its centre is a mean and needn't be a level. Weight in a distant band can pull a mark far out, and the centre too.", "Densities of states are of both spins, and are converged to about 5%, except beside narrow peaks and in dips. Those at the Fermi level are averaged over about 0.1 eV, so beside a steep edge they take in its tail.", "The rest of the states lies in shells that aren't named, such as most elements' outer s, or in no orbital, as between the atoms. Most metals' empty p shells aren't projected on, so their neighbours' counts and shares take in part of that weight.", "The d shell of Sc is wide enough to take in part of the neighbours' states, so its weight in the filled states and at the Fermi level can be too high.", "These states are calculated without spin–orbit coupling, which would split Sn 5p."], "values": {"filled_shells": {"Sc 3d": {"electrons_per_atom": 1.8, "centre_eV": -2.26, "lower_mark_eV": null, "upper_mark_eV": -0.6}, "Sn 5s": {"electrons_per_atom": 1.5, "centre_eV": -7.24, "lower_mark_eV": -7.7, "upper_mark_eV": -4.8}, "Sn 5p": {"electrons_per_atom": 3.1, "centre_eV": -1.63, "lower_mark_eV": -4.0, "upper_mark_eV": -0.3}, "As 4s": {"electrons_per_atom": 1.6, "centre_eV": -10.64, "lower_mark_eV": -11.3, "upper_mark_eV": -9.4}, "As 4p": {"electrons_per_atom": 4.0, "centre_eV": -2.55, "lower_mark_eV": -4.0, "upper_mark_eV": -1.2}, "P 3p": {"electrons_per_atom": 4.1, "centre_eV": -2.65, "lower_mark_eV": -4.0, "upper_mark_eV": -1.4}}, "states_at_the_fermi_level_per_eV_per_atom": 0.22, "mean_states_per_eV_per_atom_in_ranges_from_the_fermi_level": {"−1.5 to 0 eV": 0.42, "−0.3 to 0 eV": 0.24, "0 to 0.3 eV": 0.21, "0 to 1.5 eV": 0.3}, "shares_at_the_fermi_level_percent": {"Sc 3d": 54, "Sn 5p": 23, "As 4p": 14, "P 3p": 5, "the rest": 3}, "states_at_the_fermi_level_per_eV_per_atom_of_its_element": {"Sc 3d": 0.24, "Sn 5s": 0.005, "Sn 5p": 0.62, "As 4s": 0.003, "As 4p": 0.12, "P 3p": 0.07}}, "structure": {"cell": {"a": 16.845, "b": 3.84, "c": 7.858, "beta": 102.16}, "sites": [["Sc", "4i", 0.1699, 0, 0.5812], ["Sc", "4i", 0.1754, 0, 0.0985], ["Sc", "4i", 0.4946, 0, 0.728], ["Sn", "2a", 0, 0, 0], ["As", "2c", 0, 0, 0.5], ["As", "4i", 0.337, 0, 0.1657], ["P", "4i", 0.3311, 0, 0.6617]], "relaxed_in": "r²SCAN", "starting_structure": "a calculated one from the Alexandria database"}, "ground_state": {"method": "r²SCAN", "program": "our DFT code", "energy_above_hull_meV_per_atom": 77, "magnetic_order": "none"}, "notes_on_the_results": {"notes": ["Part of Sc 3d lies far down, among the s bands, which pull its lower mark down to −6.9 eV, so that isn't given as a value.", "Within 1.5 eV of the Fermi level the density of states, per eV and atom and averaged over about 0.1 eV, is highest (0.58) at the lower end of that range. Within 1.5 eV of the Fermi level it is lowest (0.19) at +0.50 eV."]}, "run_times": {"this_property": ["Our DFT code, r²SCAN single point with density of states (12 atoms, 500 k-points, 2,916-point k-mesh for the density of states): 61 s on 16 vCPUs (AMD EPYC)."]}}